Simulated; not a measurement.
{"subject": "Diffusion of one Co adatom on Al(111) with Zr in a quarter of its top layer", "series": ["Adatoms on Al(111) with Zr in a quarter of its top layer, in which the adatom changes", "Co adatoms on Al(111), with a solute in a quarter of its top layer, in which the solute changes"], "substrate": "The cell has Al₆₀Zr₄ and one adatom, in 11.28 × 11.28 Å at 60°, and is 22.4 Å high. It was cut from the fcc crystal (a = 3.990 Å in r²SCAN+rVV10), with close-packed rows along x, and its lowest 32 atoms are held. The added element's arrangement is a chosen model, p(2×2), and wasn't compared with others, such as mixed, clustered or misfitted ones. The clean slab was relaxed in each semilocal method, also from one random shake, which found nothing lower by over 0.02 eV. No other reconstruction was tried, whatever the real face does.", "method": {"r²SCAN+rVV10": "Plane-wave PAW in the DFT code, with a cutoff of 510 eV (the middle of a smooth one), 3 × 3 k-points centred on Γ, Gaussian smearing of 0.15 eV extrapolated to zero, and a dipole correction. Spin is collinear, with a free moment. Each site and saddle is converged to 0.03 eV/Å on DFT's own forces, and each saddle's DFT curvature along its path is negative or nearly zero, unless a doubt says otherwise. Forces had an SCF tolerance of 1e-6 eV an atom, which is looser than the default. Each energy had the default, and the program's search for lower electronic states.", "PBEsol": "Converged in the same way at its own lattice constant (+0.6%), with a cutoff of 420 eV. r²SCAN+rVV10's points didn't give its barriers, so it had a search of its own, from those paths.", "RPBE": "Converged in the same way at its own lattice constant (+1.9%), with a cutoff of 420 eV. It had a search of its own, from r²SCAN+rVV10's paths. Its search took in a site that another search had found, and that proved lower in this method.", "search": "The learned potential PET-OMat-S v1.0.0, corrected to this case's 28 r²SCAN+rVV10 points, proposed the structures. From 9 unlike places it found 5 sites and traced 4 paths between sites. Exchange with the surface's atoms isn't covered. Every energy here is DFT's, but which sites a saddle joins, and the stability of each point in other directions, rest on that corrected potential.", "left_out": "The energies have no zero-point or thermal part, and no spin–orbit coupling. The cell is neutral, and the surface has no defects but those named."}, "known_errors": ["No measurement on a strained, capped, alloyed or partly covered metal was compared. Against 87 measured barriers on flat faces, mostly of metals, r²SCAN+rVV10's median error is 26% (0.08 eV), more often too high than too low, which misses our mark of 20%. Between cases that share an adatom or a substrate and differ by over 0.1 eV, it has the right order in 169 of 186 pairs, with a mean error of 47% of the mean difference. The measurements have errors too, and those of different laboratories sometimes differ severalfold. On the 67 that all three have, the median errors are 25% in r²SCAN+rVV10, 26% in PBEsol and 19% in RPBE.", "Against 26 measured adsorption energies of metal atoms, nearly all on metals, r²SCAN+rVV10's median error is 26% (0.53 eV; always guessing the measured median gives 15%), and it binds too strongly in 21. That misses our mark of 10%.", "A harder search from other starts, begun on another potential, was made for 24 random cases of this sort. It changed none of 31 barriers by over 0.03 eV, and 2 more had a value in only one of the searches. Rearranged structures are only met by chance, and it met one over 0.1 eV below the usual search's lowest in 1 of those cases. In one its lowest site was 1.6 eV (20%) higher.", "In 15 random cases on flat metals, two more layers with a finer k-mesh and more vacuum changed barriers by a mean of 0.01 eV (2% of their mean size) and at most 0.03 eV, and adsorption energies by a mean of 0.04 eV (1% or less of their mean size) and at most 0.14 eV. In 1 case the larger cell gave no barrier. In one more the two cells' lowest sites were unlike structures, 2.8 eV apart.", "In 11 random cases on flat metals, a wider cell changed barriers by a mean of 0.01 eV (3% of their mean size) and at most 0.07 eV, and adsorption energies by a mean of 0.04 eV (1% of their mean size) and at most 0.11 eV. In one more the two cells' lowest sites were unlike structures, 1.1 eV apart."], "meanings": "An adsorption energy is from the clean slab and the free atom, and is negative where the atom binds. A barrier for hopping is the highest saddle on the lowest route that was found from the adatom's lowest site to a copy of it, less that site's energy. A structure counts as rearranged, and not as a site, if an atom of the slab has left its place, or if the adatom lies over 2 Å below where it would touch the slab from above (by covalent radii).", "doubts": ["Some of these results are doubtful; see the notes after them."], "energies_eV": {"barrier for hopping, in the easiest direction": {"r²SCAN+rVV10": 0.292, "PBEsol": 0.479, "RPBE": 0.362}, "adsorption energy": {"r²SCAN+rVV10": -3.25, "PBEsol": -4.283, "RPBE": -3.046}, "adsorption energy in the rearranged structure": {"r²SCAN+rVV10": -4.959}}, "agreement_between_methods": ["The barrier for hopping spans 0.187 eV among these 3 methods, or 50% of their mean size.", "The adsorption energy spans 1.237 eV among these 3 methods, or 35% of their mean size.", "They agree on the sign of each energy that more than one of them gives."], "rates_per_second": {"about": "At 25, 100, 250 and 400 °C, for crossing one copy of that saddle from the site that its barrier counts from, by transition-state theory with no tunnelling or recrossing. Every method takes r²SCAN+rVV10's prefactors, which treat the adatom alone, on a held slab, as a quantum harmonic oscillator. The prefactors haven't been checked against measurements, and an error of 0.1 eV in a barrier changes a rate 49-fold at 25 °C and 5.6-fold at 400 °C.", "hopping, in the easiest direction": {"prefactor": "6.1e12, 6.0e12, 5.9e12, 5.9e12 (from vibrations of 4.1, 4.1 and 5.4 THz at the site, and 3.3 and 4.8 THz across the saddle)", "r²SCAN+rVV10": "7.0e7, 6.8e8, 9.1e9, 3.8e10", "PBEsol": "4.9e4, 2.0e6, 1.4e8, 1.5e9", "RPBE": "4.6e6, 7.7e7, 1.9e9, 1.2e10", "fastest_over_slowest": "1.4e3, 3.4e2, 63, 25"}}, "routes_in_r²SCAN+rVV10": {"barrier for hopping, in the easiest direction": "Routes of this height span the whole plane. On the corrected potential one of them has 6 moves, of 1.6, 0.8, 0.9, 0.7, 0.8 and 1.6 Å, and advances by (5.6, 0.0) Å."}, "sites_and_saddles_in_r²SCAN+rVV10": {"lowest site": {"place": "an hcp hollow (above an atom of the second layer)", "nearest_neighbours_A": "3 Al at 2.35", "height_over_the_clean_slab's_outermost_atom_A": 1.4, "most_displaced_atom_of_the_slab": "Al, by 0.20 Å", "adatom's_Hirshfeld_moment_muB": 1.91, "cell's_moment_muB": 1.95, "change_in_the_work_function_eV": -0.14, "atoms_around_the_adatom_A": "Co 0.00 0.00 0.00; Al 1.53 0.88 -1.55; Al -1.53 0.88 -1.55; Al 0.00 -1.77 -1.55; Zr 0.00 3.25 -1.69; Zr 2.81 -1.63 -1.69; Zr -2.82 -1.63 -1.69; Al 0.00 0.00 -3.84"}, "saddle of the hop": {"energy_over_the_lowest_site_eV": 0.292, "place": "an fcc hollow (above no atom of the second layer)", "nearest_neighbours_A": "1 Al at 2.39, 1 Al at 2.40, 1 Zr at 2.65", "height_over_the_clean_slab's_outermost_atom_A": 1.65, "most_displaced_atom_of_the_slab": "Al, by 0.15 Å", "adatom's_Hirshfeld_moment_muB": 1.89, "cell's_moment_muB": 1.84, "change_in_the_work_function_eV": -0.17, "adatom's_rough_share_of_the_motion_along_the_path": 0.74, "atoms_around_the_adatom_A": "Co 0.00 0.00 0.00; Al 1.48 -0.63 -1.77; Al -1.52 -0.63 -1.75; Zr -0.02 1.81 -1.94; Al -0.02 -3.04 -1.59; Al 2.81 1.82 -1.59; Al -2.84 1.82 -1.60"}, "other site 1": {"energy_over_the_lowest_site_eV": 0.064, "place": "an fcc hollow (above no atom of the second layer)", "nearest_neighbours_A": "3 Al at 2.35", "height_over_the_clean_slab's_outermost_atom_A": 1.49, "most_displaced_atom_of_the_slab": "Al, by 0.15 Å", "adatom's_Hirshfeld_moment_muB": 1.93, "cell's_moment_muB": 2.13, "change_in_the_work_function_eV": -0.16, "atoms_around_the_adatom_A": "Co 0.00 0.00 0.00; Al 1.48 -0.86 -1.61; Al 0.00 1.71 -1.61; Al -1.49 -0.86 -1.61; Zr 2.81 1.62 -1.77; Zr -2.82 1.62 -1.77; Zr 0.00 -3.25 -1.77"}, "rearranged structure": {"energy_over_the_lowest_site_eV": -1.708, "place": "beneath the surface", "nearest_neighbours_A": "2 Al at 2.29, 2 Al at 2.36, 1 Al at 2.40, 1 Al at 2.41, 1 Al at 2.59, 2 Zr at 3.13", "height_over_the_clean_slab's_outermost_atom_A": -1.08, "most_displaced_atom_of_the_slab": "Al, by 0.80 Å", "adatom's_Hirshfeld_moment_muB": 0.0, "change_in_the_work_function_eV": 0.08, "atoms_around_the_adatom_A": "Co 0.00 0.00 0.00; Al 1.18 1.10 -1.62; Al -0.36 -1.57 -1.62; Al -1.70 -0.76 1.46; Al -0.19 1.85 1.46; Al -1.60 0.92 -1.54; Al 1.34 -0.77 1.85; Al 2.16 -1.25 -0.72; Zr 2.56 1.63 0.78; Zr -0.13 -3.03 0.78; Zr -2.95 1.70 0.75; Al -0.26 3.46 -1.15; Al -3.13 -1.51 -1.15; Al -0.24 0.14 -3.74"}}, "in_the_other_searches": {"PBEsol": {"lowest site": {"nearest_neighbours_A": "3 Al at 2.19, 1 Al at 2.26", "size_of_the_adatom's_moment_muB": 0.0}, "saddle of the easiest hop": {"place": "0.4 Å from a bridge", "nearest_neighbours_A": "2 Al at 2.25, 1 Zr at 2.50", "size_of_the_adatom's_moment_muB": 0.83}}, "RPBE": {"lowest site": {"nearest_neighbours_A": "3 Al at 2.23, 1 Al at 2.30", "size_of_the_adatom's_moment_muB": 0.0}, "saddle of the easiest hop": {"place": "0.4 Å from an fcc hollow (above no atom of the second layer)", "nearest_neighbours_A": "2 Al at 2.32, 1 Zr at 2.63", "size_of_the_adatom's_moment_muB": 1.37}}}, "clean_surface": {"work_function_eV": {"r²SCAN+rVV10": 4.25, "PBEsol": 4.19, "RPBE": 3.99}, "top_layer's_d_band_centre_from_the_Fermi_level_eV": {"r²SCAN+rVV10": {"Zr": 1.21}}}, "free_atom": {"moment_muB": {"r²SCAN+rVV10": 3.0, "PBEsol": 3.0, "RPBE": 3.0}}, "notes_on_the_results": {"doubts": ["The search met a structure in which the atom has gone beneath the surface, or displaced or reacted with its atoms, and which is 1.71 eV lower in r²SCAN+rVV10, 1.84 eV lower in PBEsol and 1.51 eV lower in RPBE. So any barriers are those of a metastable adatom, and the barrier to that structure, which wasn't calculated, may be lower.", "The methods give the adatom unlike spins at its lowest site, with 1.9 μB in r²SCAN+rVV10, 0.0 μB in PBEsol and 0.0 μB in RPBE."]}, "run_times": ["r²SCAN+rVV10 relaxation of a bulk metal in the DFT code (1 atoms): 7 s on 8 vCPUs (AMD EPYC).", "r²SCAN+rVV10 relaxation of a clean slab (64 atoms): 116 s on 16 vCPUs (AMD EPYC).", "search for sites and paths on the learned potential PET-OMat-S v1.0.0 (65 atoms): 354 s on 8 vCPUs (AMD EPYC).", "r²SCAN+rVV10 single points that steer the search in the DFT code, 8 runs (65 atoms): 12 to 24 s each on one H100.", "search for sites and paths on the learned potential PET-OMat-S v1.0.0, corrected to the DFT points so far, 10 runs (65 atoms): 130 to 344 s each on 8 vCPUs (AMD EPYC, Intel Xeon).", "r²SCAN+rVV10 points that settle a minimum, and its search for lower states, in the DFT code, 5 runs (65 atoms): 29 to 44 s each on one H100.", "r²SCAN+rVV10 points that settle a saddle, and its search for lower states, in the DFT code, 2 runs (65 atoms): 42 to 50 s each on one H100.", "r²SCAN+rVV10 single point of a clean slab, with the search for lower states, in the DFT code (64 atoms): 20 s on one H100.", "r²SCAN+rVV10 states of a free atom in the DFT code (1 atoms): 152 s on 8 vCPUs (AMD EPYC).", "r²SCAN+rVV10 single points for the adatom's vibrations in the DFT code, 2 runs (65 atoms): 23 to 37 s each on one H100.", "PBEsol relaxation of a bulk metal in the DFT code (1 atoms): 5 s on 8 vCPUs (AMD EPYC).", "PBEsol relaxation of a clean slab, 2 runs (64 atoms): 22 to 112 s each on 16 vCPUs (AMD EPYC 9755, Intel Xeon).", "PBEsol single point of a clean slab, with the search for lower states, in the DFT code (64 atoms): 100 s on 16 vCPUs (Intel Xeon).", "PBEsol states of a free atom in the DFT code (1 atoms): 26 s on 8 vCPUs (AMD EPYC).", "PBEsol points that settle a minimum, and its search for lower states, in the DFT code, 4 runs (65 atoms): 26 to 37 s each on one H100.", "PBEsol points that settle a saddle, and its search for lower states, in the DFT code, 3 runs (65 atoms): 28 to 42 s each on one H100.", "PBEsol single points that steer the search in the DFT code, 2 runs (65 atoms): 8 to 15 s each on one H100.", "RPBE relaxation of a bulk metal in the DFT code (1 atoms): 6 s on 8 vCPUs (AMD EPYC).", "RPBE relaxation of a clean slab, 2 runs (64 atoms): 22 to 154 s each on 16 vCPUs (Intel Xeon, Intel Xeon 6975P-C).", "RPBE single point of a clean slab, with the search for lower states, in the DFT code (64 atoms): 187 s on 16 vCPUs (AMD EPYC 9755).", "RPBE states of a free atom in the DFT code (1 atoms): 30 s on 8 vCPUs (AMD EPYC).", "RPBE points that settle a minimum, and its search for lower states, in the DFT code, 5 runs (65 atoms): 24 to 72 s each on one H100.", "RPBE points that settle a saddle, and its search for lower states, in the DFT code, 3 runs (65 atoms): 25 to 38 s each on one H100.", "RPBE single points that steer the search in the DFT code, 3 runs (65 atoms): 9 to 12 s each on one H100."]}